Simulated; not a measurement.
{"formula": "Ti3Zn2Ga", "space_group": "Cmmm", "property": "orbital make-up of the electronic states", "method": {"name": "r²SCAN, with Löwdin's projections of the states", "program": "our DFT code", "known_error": "In our tests on 61 crystals, our DFT code and VASP agreed within 0.05 eV on a centre and 1 point on a share nine times in ten, but another choice of orbitals often changes a share by 10 to 60% of itself, and typically moves a centre by 0.1 eV, or by 0.3 for an early metal's d and 0.7 for a metal's p."}, "notes": ["Our DFT code projects the states on free atoms' orbitals, made orthogonal by Löwdin's method, and our own script averages over energy, so counts and shares are approximate.", "A shell's centre is the mean energy of the middle 80% of its filled states, over all its element's atoms, and its marks are the means around their 10% and 90% points. Its count includes its share of the bonds, so a formally empty shell has one too.", "In our tests against measurement (in arXiv:1505.05245 and arXiv:2007.11150), r²SCAN put the d states of Zn and Cd 1.6 to 3.2 eV too high.", "Energies are from the Fermi level, and states are counted down to −17 eV. A shell may have gaps between its marks, so its centre is a mean and needn't be a level. Weight in a distant band can pull a mark far out, and the centre too.", "Densities of states are of both spins, and are converged to about 5%, except beside narrow peaks and in dips. Those at the Fermi level are averaged over about 0.1 eV, so beside a steep edge they take in its tail.", "The rest of the states lies in shells that aren't named, such as most elements' outer s, or in no orbital, as between the atoms. Most metals' empty p shells aren't projected on, so their neighbours' counts and shares take in part of that weight.", "The remaining notes are on the crystal's structure and ground state.", "r²SCAN can give a metal moments that are too large, or that the real one lacks, and can choose the wrong order."], "values": {"filled_shells": {"Ti 3d": {"electrons_per_atom": 3.1, "centre_eV": -1.65, "lower_mark_eV": -4.5, "upper_mark_eV": -0.4}, "Zn 3d": {"electrons_per_atom": 9.9, "centre_eV": -7.35, "lower_mark_eV": -7.6, "upper_mark_eV": -7.1}, "Ga 4s": {"electrons_per_atom": 1.3, "centre_eV": -6.99, "lower_mark_eV": -8.9, "upper_mark_eV": -3.7}, "Ga 4p": {"electrons_per_atom": 3.0, "centre_eV": -2.93, "lower_mark_eV": -6.3, "upper_mark_eV": -1.0}}, "states_at_the_fermi_level_per_eV_per_atom": 0.43, "mean_states_per_eV_per_atom_in_ranges_from_the_fermi_level": {"−1.5 to 0 eV": 0.69, "−0.3 to 0 eV": 0.48, "0 to 0.3 eV": 0.44, "0 to 1.5 eV": 0.77}, "shares_at_the_fermi_level_percent": {"Ti 3d": 79, "Ga 4p": 8, "Zn 3d": 1, "the rest": 12}, "states_at_the_fermi_level_per_eV_per_atom_of_its_element": {"Ti 3d": 0.68, "Zn 3d": 0.012, "Ga 4s": 0.006, "Ga 4p": 0.2}}, "structure": {"cell": {"a": 3.981, "b": 11.938, "c": 3.905}, "sites": [["Ti", "2a", 0, 0, 0], ["Ti", "4i", 0, 0.3331, 0], ["Zn", "4j", 0, 0.1682, 0.5], ["Ga", "2c", 0.5, 0, 0.5]], "relaxed_in": "r²SCAN", "starting_structure": "a calculated one from the Alexandria database"}, "ground_state": {"method": "r²SCAN", "program": "our DFT code", "energy_above_hull_meV_per_atom": 12, "magnetic_order": "antiferromagnetic"}, "notes_on_the_results": {"notes": ["Within 1.5 eV of the Fermi level the density of states, per eV and atom and averaged over about 0.1 eV, is highest (1.21) at the upper end of that range. Within 1.5 eV of the Fermi level it is lowest (0.43) at the Fermi level."]}, "run_times": {"this_property": ["Our DFT code, r²SCAN single point with density of states (12 atoms, 500 k-points, 2,601-point k-mesh for the density of states, spin-polarised): 61 s on 16 vCPUs (AMD EPYC)."]}}